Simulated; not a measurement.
{"formula": "SrBi2Ta2O9", "space_group": "I4/mmm", "property": "core-level binding energy in X-ray photoemission", "of": {"line": "Ta 4f7/2"}, "method": {"name": "HSE06 without the valence electrons' spin–orbit coupling, with a core electron taken out of one atom in a supercell of 112 atoms, and the valence electrons relaxed (ΔSCF)", "program": "dft", "known_error": "In our tests without moments, this calculation in HSE06 put 15 measured lines of elements past Ti too low by 0.4 to 2.8 eV, so only differences between one element's crystals should be set against measurements."}, "notes": ["The hole leaves the supercell charged. The DFT code adds 0.32 eV for its periodic images, with the electrons' permittivity of 5.2 to 5.6 that it gives in r²SCAN.", "Counted from the valence band's top, an energy tells as much of that top as of the atom's charge, and a spectrum that is counted from the Fermi level would lie higher.", "By the DFT code's own estimate, its PAW data for the atom with the hole could move these energies by up to 0.25 eV.", "The energies are the calculation's own, with no measured line to set their scale. In the supercell, the DFT code's search for a lower state of the electrons was off. Satellites, vibrations and surfaces are left out.", "The remaining notes are on the crystal's structure and ground state.", "A real form can lie above another if it is made at high pressure or temperature. DFT can also misrank two forms, as r²SCAN puts rutile above anatase, and hcp Co above bcc.", "With spin–orbit coupling a gap in r²SCAN is usually too narrow, so it needn't be nearer the real one than the gap without."], "values": {"binding_energy_from_the_valence_band_top_eV": 22.66, "counted_from": "the valence band's top"}, "structure": {"cell": {"a": 3.905, "c": 24.673}, "sites": [["Sr", "2a", 0, 0, 0], ["Bi", "4e", 0, 0, 0.2005], ["Ta", "4e", 0, 0, 0.4138], ["O", "2b", 0, 0, 0.5], ["O", "4d", 0, 0.5, 0.25], ["O", "4e", 0, 0, 0.3377], ["O", "8g", 0, 0.5, 0.0774]], "relaxed_in": "r²SCAN", "starting_structure": "a calculated one from the Materials Project"}, "ground_state": {"method": "r²SCAN", "program": "dft", "energy_above_hull_meV_per_atom": 21, "magnetic_order": "none"}, "notes_on_the_results": {"notes": ["The same calculation in plain r²SCAN gives 23.79 eV. Part of that difference is the core's own, and alike in all of the element's crystals.", "The remaining notes are on the crystal's structure and ground state.", "The crystal lies 21 meV per atom above another structure of this formula, a measured one (COD 1525918) in space group Cmc2_1.", "Without spin–orbit coupling, a wide gap in r²SCAN of an oxide of Bi is typically within about 10% of the measured edge of absorption."]}, "run_times": {"this_property": ["HSE06 single point (14 atoms, 32 k-points): 39 s on 16 vCPUs (Intel Xeon).", "r²SCAN DFPT permittivity and Born charges with their ground state (14 atoms, 128 k-points, further k-points of its own for the field's response): 11 s on 16 vCPUs (AMD EPYC).", "pydefect, image-charge correction: 2 s on 4 vCPUs (AMD EPYC).", "HSE06 ΔSCF core-level binding energy from a ground state and a spin-polarised core-hole run (112 atoms, 4 k-points): 24 min on 32 vCPUs (AMD EPYC).", "r²SCAN single point (14 atoms, 32 k-points): 8 s on 4 vCPUs (AMD EPYC).", "r²SCAN ΔSCF core-level binding energy from a ground state and a spin-polarised core-hole run (112 atoms, 4 k-points): 2.9 min on 16 vCPUs (AMD EPYC).", "Together these used 14 vCPU-hours."]}}